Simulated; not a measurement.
{"formula": "Cs2HgIBr3", "space_group": "P2_1/m", "property": "electric field gradients and quadrupole couplings", "method": {"name": "r²SCAN+rVV10", "program": "dft", "known_error": "These runs use's own PAW data, which differ from the ground state's."}, "notes": ["The gradients are for atoms at rest. Vzz is the tensor's principal value of largest size. A coupling is the size of eQVzz/h, for the isotope's tabulated quadrupole moment Q (Stone, IAEA, INDC(NDS)-0833, 2021). A site's number counts its element's sites in the structure's order.", "Spin–orbit coupling is left out, which can move the gradients at and beside Hg and I. In our tests it moved some heavy elements' by next to nothing, and Bi's in Bi₂Se₃ by over half.", "We haven't compared a gradient at Hg with measurement, so the known error doesn't cover it.", "The remaining notes are on the crystal's structure and ground state.", "The gap of a halide in r²SCAN+rVV10 is typically 25 to 35% too narrow, by our tests.", "With spin–orbit coupling a gap in r²SCAN+rVV10 is usually too narrow, so it needn't be nearer the real one than the gap without."], "values": {"sites": {"Cs1": {"Vzz_1e21_V_per_m2": -5.7, "asymmetry": 0.13, "isotope": "133Cs", "quadrupole_coupling_size_MHz": 0.473, "highest_NQR_line_MHz": 0.101}, "Cs2": {"Vzz_1e21_V_per_m2": 3.21, "asymmetry": 0.31, "isotope": "133Cs", "quadrupole_coupling_size_MHz": 0.267, "highest_NQR_line_MHz": 0.057}, "Hg": {"Vzz_1e21_V_per_m2": -7.89, "asymmetry": 0.38, "Vzz_axis": "towards a neighbouring I", "isotope": "201Hg", "quadrupole_coupling_size_MHz": 73.9, "highest_NQR_line_MHz": 37.8}, "I": {"Vzz_1e21_V_per_m2": 55.3, "asymmetry": 0.11, "isotope": "127I", "quadrupole_coupling_size_MHz": 920, "highest_NQR_line_MHz": 275}, "Br1": {"Vzz_1e21_V_per_m2": 30.3, "asymmetry": 0.01, "isotope": "79Br", "quadrupole_coupling_size_MHz": 226, "highest_NQR_line_MHz": 113}, "Br2": {"Vzz_1e21_V_per_m2": 25.4, "asymmetry": 0.08, "isotope": "79Br", "quadrupole_coupling_size_MHz": 189, "highest_NQR_line_MHz": 94.8}}}, "structure": {"cell": {"a": 7.416, "b": 7.807, "c": 10.642, "beta": 111.93}, "sites": [["Cs", "2e", 0.1943, 0.25, 0.0352], ["Cs", "2e", 0.253, 0.25, 0.5822], ["Hg", "2e", 0.7917, 0.25, 0.205], ["I", "2e", 0.6026, 0.25, 0.3825], ["Br", "2e", 0.624, 0.25, 0.9382], ["Br", "4f", -0.0445, 0.0097, 0.7309]], "relaxed_in": "r²SCAN+rVV10", "starting_structure": "a calculated one, made by putting other elements into a structure from the Materials Project or the Crystallography Open Database and relaxing it with the learned potential PET-OMat"}, "ground_state": {"method": "r²SCAN+rVV10", "program": "dft", "energy_above_hull_meV_per_atom": 6, "magnetic_order": "none"}, "run_times": {"this_property": ["r²SCAN+rVV10 single point with electric field gradients (14 atoms, 72 k-points): 21 s on 4 vCPUs (Intel Xeon)."]}}